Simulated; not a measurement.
{"formula": "Mn2CuZn6", "space_group": "P6/mmm", "property": "Bader charges", "method": {"name": "r²SCAN, with Bader's analysis of the density", "program": "our DFT code", "known_error": "In our tests on over 100 crystals, our DFT code's and VASP's mean charges of an element differed by 0.01 e in the median, and by about 0.3 e at most, in perchlorates, where our DFT code's match a calculation with all the electrons."}, "notes": ["A Bader charge is not an oxidation state: in a salt it's usually smaller, and in an alloy it also counts how the atoms share the space.", "Our own script averages the atoms' charges, and gives any maximum of the density on a bond between two like atoms of a non-metal or metalloid to those atoms.", "Electrons between the atoms, as in an electride, count as an atom's unless the density has a maximum there.", "The remaining notes are on the crystal's structure and ground state.", "r²SCAN can give a metal moments that are too large, or that the real one lacks, and can choose the wrong order."], "caution": "The crystal's structure or ground state is in some doubt; see the notes after the results.", "structure": {"cell": {"a": 7.309, "c": 2.699}, "sites": [["Mn", "2c", "1/3", "2/3", 0], ["Cu", "1a", 0, 0, 0], ["Zn", "6k", 0.3313, 0, 0.5]], "relaxed_in": "r²SCAN", "starting_structure": "a calculated one from the Alexandria database"}, "values": {"mean_charges_e": {"Mn": 0.48, "Cu": -0.07, "Zn": -0.15}, "mean_basin_volumes_Å3": {"Mn": 12.9, "Cu": 13.7, "Zn": 14.2}}, "ground_state": {"method": "r²SCAN", "program": "our DFT code", "energy_above_hull_meV_per_atom": 41, "magnetic_order": "antiferromagnetic"}, "notes_on_the_results": {"notes": ["The remaining notes are on the crystal's structure and ground state.", "In its magnetic order, a distortion strains the crystal by up to 0.2%, which is averaged out in the structure that is given."]}, "run_times": {"this_property": ["Our DFT code, r²SCAN single point with Bader charges (18 atoms, 432 k-points, spin-polarised): 56 s on 16 vCPUs (AMD EPYC)."]}}